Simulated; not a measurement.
{"formula": "Ti", "space_group": "P6_3/mmc", "property": "plasma frequency and Fermi velocity", "method": {"name": "r²SCAN", "program": "The DFT code and BoltzTraP2 26.3.1", "known_error": "In our tests on 28 metals, its plasma frequencies missed the measured ones by 13% in the median and were mostly too high, most of all in the magnets Fe and FeSn, at 1.7 and 2.6 times the measured."}, "notes": ["BoltzTraP2 interpolated the bands from 208 irreducible k-points. The sums over the Fermi surface are at 300 K, without spin–orbit coupling. The plasma frequency is Drude's, unscreened. All electrons are taken to have one mean free path λ, which isn't calculated. Correlations that make electrons heavier are left out.", "These are the figures of the magnetic order that is given, and can change much with that order.", "The remaining notes are on the crystal's structure and ground state.", "A crystal with this formula and space group has been made, but this one began from another, predicted structure, and needn't have the same arrangement of atoms."], "caution": "The crystal's structure or ground state is in some doubt; see the notes after the results.", "values": {"plasma_frequency_eV": 3.86, "rms_fermi_velocity_1e5_m_per_s": 2.88, "resistivity_times_mean_free_path_1e-16_ohm_m2": 9.98, "lowest_plasma_frequency_eV": 3.75, "highest_plasma_frequency_eV": 3.91, "resistivity_times_mean_free_path_along_best_axis_1e-16_ohm_m2": 9.9, "resistivity_times_mean_free_path_along_worst_axis_1e-16_ohm_m2": 10.0, "spin_polarisation_of_current_percent": 1}, "structure": {"cell": {"a": 2.93, "c": 9.382}, "sites": [["Ti", "2a", 0, 0, 0], ["Ti", "2c", "1/3", "2/3", 0.25]], "relaxed_in": "r²SCAN", "starting_structure": "a calculated one from the Alexandria database"}, "ground_state": {"method": "r²SCAN", "program": "dft", "energy_above_hull_meV_per_atom": 68, "magnetic_order": "ferrimagnetic", "kind_of_order_is_decided_in_this_method": false}, "notes_on_the_results": {"notes": ["The plasma frequency is 3.91 eV in the ab plane and 3.75 along c, with a root mean square of 3.86.", "The resistivity times λ is 10.0 × 10⁻¹⁶ Ω m² in the ab plane and 9.90 along c, with a harmonic mean of 9.98.", "The mean plasma frequency is 2.74 eV for the majority spin and 2.72 eV for the minority spin, which add in squares. In these sums the two spins have 0.67 and 0.53 states per eV and atom, with root-mean-square velocities of 2.73 and 3.05 × 10⁵ m/s. With one relaxation time, the current's spin polarisation is 1%, in favour of the majority spin.", "The remaining notes are on the crystal's structure and ground state.", "The crystal lies 68 meV per atom above another structure of this formula, one from the Materials Project in space group P6/mmm.", "The magnetic order is undecided, since the lowest states are too close to rank with confidence. DFT often gives a metal weak moments that the real one lacks, so this one's may not be real."]}, "run_times": {"this_property": ["r²SCAN single point with band energies (4 atoms, 4,032 k-points, bands at 90 k-points, spin-polarised): 33 s on 4 vCPUs (AMD EPYC).", "r²SCAN single point with band energies, 2 runs (4 atoms, 4,032 k-points, spin-polarised): 12 s (bands at 208 k-points) and 14 s (bands at 320 k-points) on 16 vCPUs (AMD EPYC).", "BoltzTraP2, band interpolation and Boltzmann transport, 2 runs (4 atoms, 16 bands): 12 s (90 irreducible k-points) and 12 s (208 irreducible k-points) on 4 vCPUs (AMD EPYC).", "Together these used 11 vCPU-minutes."]}}